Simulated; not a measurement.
{"formula": "Sc4PdCu2Zn", "space_group": "R-3m", "property": "relaxed structure and formation energy", "method": {"name": "r²SCAN", "program": "dft", "known_error": "On alloys and other crystals with few anions or none in our tests, it missed measured formation enthalpies by 0.05 eV per atom and volumes by 1.5% on average. Its competing phases and elements may have used one too. Put on one zero, their energies agreed within 0.13 meV per atom in nine of ten, but about one magnetic run in fifty ended in another state."}, "notes": ["A learned potential took the relaxation's first steps, and DFT finished it. No distortion of lower symmetry was looked for, except any that an order of spins or orbitals brings, so the crystal may be unstable against one.", "The hull is built from a list of measured and predicted phases of these elements, in the same method. Most of those were relaxed by a learned potential and then loosely by DFT, which in a few left the potential's cell as it was.", "In our tests the cohesive energies of 22 transition metals missed by 0.4 eV per atom on average, and a compound carries its elements' errors in proportion.", "The states at the Fermi level are averaged over about 0.1 eV.", "A label such as Sc1 counts that element's sites, in the structure's order.", "The formation energy is relative to hcp Sc (ferromagnetic in r²SCAN, unlike the real metal; the moments lower that metal by about 40 meV per Sc atom), fcc Pd (ferromagnetic in r²SCAN, unlike the real metal; the moments lower that metal by about 10 meV per Pd atom), fcc Cu and hcp Zn.", "Our list of phases has no other structure of this formula, so none was compared."], "values": {"formation_energy_eV_per_atom": -0.464, "energy_above_hull_meV_per_atom": 2, "cohesive_energy_eV_per_atom": 4.15, "band_gap_eV": 0.0, "states_at_fermi_level_per_eV_per_atom": 0.57, "unenhanced_sommerfeld_coefficient_mJ_per_K2_per_mol_of_atoms": 1.34, "density_g_per_cm3": 5.65, "volume_Å3_per_atom": 17.59, "magnetic_order": "none", "dimensions_of_bonding": 3, "is_polar": false, "nearest_neighbours_Å": {"Sc–Cu": 2.78, "Sc–Pd": 2.81, "Sc–Zn": 2.85}, "neighbours": {"Sc1": "4 Cu (1 at 2.78 and 3 at 2.80 Å), 1 Pd at 2.81 Å, 3 Zn at 2.85 Å and 6 Sc (3 at 3.27 and 3 at 3.31 Å)", "Sc2": "3 Pd at 2.83 Å, 1 Zn at 2.86 Å, 4 Cu (3 at 2.87 and 1 at 2.91 Å) and 6 Sc (3 at 3.25 and 3 at 3.27 Å)", "Pd": "8 Sc (2 at 2.81 and 6 at 2.83 Å) and 6 Cu at 3.33 Å", "Cu": "8 Sc at 2.78 to 2.91 Å, 3 Zn at 3.23 Å and 3 Pd at 3.33 Å", "Zn": "8 Sc (6 at 2.85 and 2 at 2.86 Å) and 6 Cu at 3.23 Å"}, "lowest_mixture_of_other_formulas": [{"formula": "ScCu", "space_group": "Pm-3m", "share_of_atoms": 0.5, "formation_energy_eV_per_atom": -0.27, "structure_is_from": "the Materials Project"}, {"formula": "Sc3Pd2Zn", "space_group": "P4/mmm", "share_of_atoms": 0.3, "formation_energy_eV_per_atom": -0.746, "structure_is_from": "OQMD"}, {"formula": "Sc4PdZn3", "space_group": "P4/mmm", "share_of_atoms": 0.2, "formation_energy_eV_per_atom": -0.535, "structure_is_from": "Alexandria"}], "energy_above_that_mixture_meV_per_atom": 2}, "structure": {"cell": {"a": 4.63, "c": 22.743}, "sites": [["Sc", "6c", 0, 0, 0.1237], ["Sc", "6c", 0, 0, 0.3741], ["Pd", "3a", 0, 0, 0], ["Cu", "6c", 0, 0, 0.2461], ["Zn", "3b", 0, 0, 0.5]], "relaxed_in": "r²SCAN", "before_relaxation": {"source": "a calculated one from the Alexandria database", "space_group": "R-3m", "cell": {"a": 4.663, "c": 22.88}, "sites": [["Sc", "6c", 0, 0, 0.1237], ["Sc", "6c", 0, 0, 0.3741], ["Pd", "3a", 0, 0, 0], ["Cu", "6c", 0, 0, 0.2459], ["Zn", "3b", 0, 0, 0.5]]}}, "notes_on_the_results": {"notes": ["No lower state came from starting with parallel spins."]}, "run_times": {"relaxation_and_ground_state": ["The learned potential PET-MAD, first guess at the structure, which DFT may not use (8 atoms): 14 s on 4 vCPUs (Intel Xeon).", "r²SCAN single point, 5 runs (8 atoms): from 12 s (64 k-points, spin-polarised) to 17 s (784 k-points) on 4 vCPUs (AMD EPYC), summing to 68 s.", "r²SCAN relaxation (8 atoms, 256 k-points, 5 steps): 19 s on 4 vCPUs (AMD EPYC).", "r²SCAN single point with band energies (8 atoms, 392 k-points, bands at 154 k-points): 22 s on 4 vCPUs (AMD EPYC).", "Together these used 8.2 vCPU-minutes."]}}